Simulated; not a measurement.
{"formula": "FrYbS2", "space_group": "R-3m", "property": "Bader charges", "method": {"name": "r²SCAN+rVV10, with Bader's analysis of the density", "program": "our DFT code", "known_error": "In our tests on over 100 crystals, our DFT code's and VASP's mean charges of an element differed by 0.01 e in the median, and by about 0.3 e at most, in perchlorates, where our DFT code's match a calculation with all the electrons."}, "notes": ["A Bader charge is not an oxidation state: in a salt it's usually smaller, and in an alloy it also counts how the atoms share the space.", "Our own script averages the atoms' charges, and gives any maximum of the density on a bond between two like atoms of a non-metal or metalloid to those atoms.", "Electrons between the atoms, as in an electride, count as an atom's unless the density has a maximum there.", "The values leave out spin–orbit coupling.", "The remaining notes are on the crystal's structure and ground state.", "Nearly all the compounds of Fr from which the hull is built are copies of like elements' compounds, so a missing competing phase is likelier than usual.", "r²SCAN binds trivalent Yb too weakly, by about 0.6 eV for each Yb atom beyond its usual error, and divalent YbCl₂ by 0.4, in our tests against measurement. It also puts Yb's filled 4f levels too high, which narrows the gap of a compound of divalent Yb or closes it.", "r²SCAN+rVV10 can give a metal moments that are too large, or that the real one lacks, and can choose the wrong order."], "caution": "The crystal's structure or ground state is in some doubt; see the notes after the results.", "structure": {"cell": {"a": 4.056, "c": 24.206}, "sites": [["Fr", "3a", 0, 0, 0], ["Yb", "3b", 0, 0, 0.5], ["S", "6c", 0, 0, 0.2248]], "relaxed_in": "r²SCAN+rVV10", "starting_structure": "a guess, made by putting other elements into another crystal's structure, with its cell estimated from like compounds, by learned potentials and a fit to DFT's volumes"}, "values": {"mean_charges_e": {"Fr": 0.79, "Yb": 1.88, "S": -1.34}, "mean_basin_volumes_Å3": {"Fr": 37.6, "Yb": 14.7, "S": 31.3}}, "ground_state": {"method": "r²SCAN+rVV10", "program": "our DFT code", "energy_above_hull_meV_per_atom": 0, "magnetic_order": "antiferromagnetic"}, "notes_on_the_results": {"notes": ["The remaining notes are on the crystal's structure and ground state.", "With an open 4f shell on Yb, the crystal may really have a gap: in our tests r²SCAN left none in NaYbS₂, to which HSE06 gave 2.2 eV.", "Spin–orbit coupling takes the ground state's density of states at the Fermi level from 0.37 to 1.09 per eV per atom. So large a change may come from a sharp peak, and is then unreliable."]}, "run_times": {"this_property": ["Our DFT code, r²SCAN+rVV10 single point with Bader charges (8 atoms, 1,024 k-points, spin-polarised): 2.8 min on 16 vCPUs (Intel Xeon)."]}}